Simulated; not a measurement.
{"formula": "Y2(CO3)3", "space_group": "I2_13", "property": "point defect", "of": {"defect": "F on O's site", "site": ["O", "12b", 0.4778, 0, 0.25]}, "method": {"name": "HSE06 supercell at one k-point, with the atoms held where r²SCAN left them after a search in PBEsol, and corrected for its size", "program": "VASP 6.6.1, with our DFT code for the band gap and the permittivities, and pydefect 0.10.1 for the correction"}, "notes": ["The study in r²SCAN has these doubts. A charge more negative than −1 would be unusual for this defect, and isn't counted. Its last electrons may be trapped on the host's atoms beside it. Whether a charge more negative than −1 is stable isn't known, since that turns on an energy that this method can't give. The hybrid ran only on its structures, so a level beside a charge of −2 isn't settled here either.", "Only the nearest neighbours are listed, so longer bonds may be left out.", "The remaining notes are on the crystal's structure and ground state.", "The gap in r²SCAN is typically 20 to 30% too narrow, by our tests."], "caution": "Some of these results are doubtful; see the notes after them.", "values": {"host_band_gap_eV": 7.73, "stable_charges": [1, -1], "further_charges_may_be_stable": true, "transition_levels": [{"charges": "+1/-1", "above_valence_band_eV": 4.42, "below_conduction_band_eV": 3.3}]}, "structure": {"cell": {"a": 9.12}, "sites": [["Y", "8a", 0.0281, 0.0281, 0.0281], ["C", "12b", 0.3371, 0, 0.25], ["O", "12b", 0.4778, 0, 0.25], ["O", "24c", 0.0032, 0.3723, 0.2694]], "relaxed_in": "r²SCAN", "starting_structure": "a guess, made by putting other elements into another crystal's structure, and relaxing or resizing it with learned potentials"}, "ground_state": {"method": "r²SCAN", "program": "our DFT code", "energy_above_hull_meV_per_atom": 0, "magnetic_order": "none"}, "notes_on_the_results": {"notes": ["Charges from +1 to −3 were calculated, in a supercell of 112 atoms whose images lie 12.9 Å apart. There, at one mean-value k-point, away from Γ, VASP relaxed 19 defect structures with PBEsol, and then, with r²SCAN, the best at each charge that the defect held. A relaxation stops, often at its first step in the second functional, once it is predicted to gain under 4 meV more in the first or 8 meV in the second, and that gain is counted. One that runs out of steps may have up to 50 meV left. The size correction (after Kumagai and Oba) uses a static permittivity of 7.4. Of two sites it is on the one that is lowest at a charge of +1, by 0.21 eV in PBEsol. Its other charges were started only there, and on another site its levels may differ.", "VASP then ran HSE06 on five of the defect's structures and on the perfect cell, with the atoms held. Those are the states that were stable in r²SCAN or might become so, and the hybrid hasn't tested any other charge. The valence-band top is the perfect cell's highest level, moved by r²SCAN's step from its k-point to the true top, and the gap of 7.7 eV is HSE06's by our DFT code.", "As the Fermi level rises through the gap, the defect's charge seems to go from +1 to −1, then −2, then −3. (+1/−1) lies 4.42 eV above the valence-band top and 3.30 eV below the conduction-band bottom. It takes more than one electron at once (negative U), and there the charge 0 lies 0.46 eV higher. (−1/−2) isn't settled, and came out 6.48 eV above the valence-band top and 1.25 eV below the conduction-band bottom. (−2/−3) isn't settled, and came out 7.12 eV above the valence-band top and 0.61 eV below the conduction-band bottom.", "Counting from the valence-band top, the study from r²SCAN's energies, in the same gap, has (+1/−1) at 4.26 eV; (−1/−2) at 6.35 eV; (−2/−3) at 7.06 eV. Not all of that study's levels are settled.", "At a charge of +1, it has 1 C at 1.43 Å, where O had 1 C at 1.28 Å. At a charge of −1, it has 2 Y at 2.21 to 2.42 Å and 1 O at 2.55 Å, where O had 1 C at 1.28 Å, 1 O at 2.20 Å and 1 Y at 2.55 Å (of which 1 C is now 2.97 Å away), and lies 0.7 Å off the site, and one O atom has moved 1.1 Å off its site. At a charge of −2, with one unpaired electron and 63% of the atoms' spin on one C, it has 2 Y at 2.24 to 2.29 Å and 1 O at 2.73 Å, where O had 1 C at 1.28 Å and 1 O at 2.20 Å (of which 1 C is now 2.99 Å away), and lies 0.3 Å off the site, and one C atom has moved 1.7 Å away from the defect's site. At a charge of −3, it has 2 Y at 2.20 to 2.24 Å, where O had 1 C at 1.28 Å (of which 1 C is now 2.96 Å away), and lies 0.5 Å off the site, and one C atom has moved 1.6 Å away from the defect's site.", "At a charge of −3 at least one starting structure didn't settle, or rearranged the whole cell, and is left out.", "HSE06 often makes so wide a gap too narrow, by a few tenths of an eV or, in the widest, by over 2 eV, so levels may lie further from one edge or both than is given, and one just inside the true gap may be missed."], "on_the_method": {"known_error": "Twenty donors' levels were 0.13 eV from measured ones on average, but the eight deeper than 0.1 eV were 0.3 off and the worst 1.2."}}, "run_times": {"this_property": ["Our DFT code, r²SCAN single point (28 atoms, 3×3×3 k-mesh): 11 s on 4 vCPUs (AMD EPYC).", "Our DFT code, HSE06 single point with band energies (28 atoms, 3×3×3 k-mesh, bands at 3 k-points): 75 s on 16 vCPUs (AMD EPYC).", "Our DFT code, r²SCAN single point with band energies (28 atoms, 4×4×4 k-mesh, bands at 4 k-points): 17 s on 4 vCPUs (AMD EPYC).", "Our DFT code, r²SCAN DFPT Γ-point phonons, permittivity and Born charges with their ground state (28 atoms, 3×3×3 k-mesh, further k-points of its own for the field's response): 43 s on 16 vCPUs (AMD EPYC).", "pydefect, finite-size charge corrections, 28 runs: 2 to 3 s each on 4 vCPUs, summing to 64 s.", "Its runs, timed or not, include those on the perfect crystal, and the semilocal search for the defect's structures."]}}